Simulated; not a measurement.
{"formula": "RaWF6", "space_group": "C2/m", "property": "magnetic ground state among collinear orders", "method": {"name": "r²SCAN+U (U = 3 eV on W)", "program": "dft", "known_error": "On oxides and halides with a U in our tests, it told rightly whether a magnet has a net moment or is an antiferromagnet in 158 of 184, missed measured ordered moments by 0.3 μB on average, and gave an order to 10 of 11 that really have none."}, "notes": ["The moments are spins alone, and a site's is that within a sphere whose radius is about 0.4 of its atom's shortest bond. That holds only a third to three quarters of a 4d or 5d ion's spin.", "A label such as F1 counts that element's sites, in the structure's order.", "The values with spin–orbit coupling rest on a further run, with no atom moved and the spins started along c. All the others leave it out.", "Rough estimates, from structures that learned potentials relaxed, put some other structures of this formula higher, and DFT didn't calculate them.", "Nearly all the compounds of Ra from which the hull is built are copies of like elements' compounds, so a missing competing phase is likelier than usual.", "The gap in r²SCAN+U may be too narrow, but a U on Mo or W can also open a gap in a crystal that is really a metal.", "The magnetic orders were compared without spin–orbit coupling, which is strong on W, and can change which is lowest.", "With a U, an order of the d orbitals can distort a crystal far more than it really does."], "caution": "Some of these results are doubtful; see the notes after them.", "structure": {"cell": {"a": 6.851, "b": 7.748, "c": 4.894, "beta": 101.12}, "sites": [["Ra", "2a", 0, 0, 0], ["W", "2d", 0, 0.5, 0.5], ["F", "4i", 0.2164, 0, 0.5663], ["F", "8j", 0.1045, 0.3256, 0.7786]], "relaxed_in": "r²SCAN+U (U = 3 eV on W)", "starting_structure": "a guess, made by putting other elements into another crystal's structure, with its cell estimated from like compounds, by learned potentials and a fit to DFT's volumes"}, "values": {"magnetic_order": "ferromagnetic", "kind_of_order_is_decided_in_this_method": false, "net_moment_μB_per_formula_unit": 2.0, "magnetisation_T": 0.18, "site_moments_μB": {"W": 0.93, "F1": 0.04}, "with_spin_orbit": {"sizes_of_spin_moments_μB": {"W": 0.91}, "net_spin_moment_μB_per_formula_unit": 1.96}, "without_it_on_the_same_k_points": {"sizes_of_spin_moments_μB": {"W": 0.93}, "net_spin_moment_μB_per_formula_unit": 2.0}, "list_of_orders": [{"order": "spins opposed in all of the W–W pairs at 4.89 Å and none at 5.17 Å", "energy_meV_per_magnetic_atom": -0.1}, {"order": "parallel spins", "energy_meV_per_magnetic_atom": 0}, {"order": "spins opposed in all of the W–W pairs at 4.89 Å and half at 5.17 Å", "energy_meV_per_magnetic_atom": 0.1}, {"order": "spins opposed in none of the W–W pairs at 4.89 Å and half at 5.17 Å", "energy_meV_per_magnetic_atom": 0.2}]}, "ground_state": {"method": "r²SCAN+U", "program": "dft", "energy_above_hull_meV_per_atom": 0}, "notes_on_the_results": {"notes": ["By their coarse meshes of k-points, the list's energies can be several meV off.", "The lowest orders that were compared lie within 1 meV per magnetic atom of each other, so in this method the crystal would order only below about 10 K, if at all, unless other pairs of spins couple more strongly.", "The crystal's relaxation began in space group R-3m with 8 atoms in the primitive cell, and didn't keep that symmetry.", "The magnetic order is undecided, since the lowest states are too close to rank with confidence. One of them has opposed spins and no net moment, and the values are for another.", "No state is clearly lower than this one, of those found from seven collinear starts. The list's distances and energies, per W, are from rougher runs with fewer k-points, on the structure relaxed from parallel spins. With the full k-points, and relaxed only where that promised a gain, the best other state lies 0.1 meV per W lower. That is so slight that parallel spins are shown by convention. The list leaves out further states, from +0.3 up.", "The electrons with a U may settle in several states, and this is the lowest that a search found in this cell. The orbitals with a U have less symmetry than the starting structure, and the atoms were free to follow. A run that starts from free atoms' orbitals, with high parallel spins, ends instead in a metal. That lies 77 meV per atom above the lowest state that a search of the orbitals finds, with both on a starting guess that a learned potential had relaxed and DFT hadn't."]}}